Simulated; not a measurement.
{"formula": "In2TeS2", "space_group": "I4_1md", "property": "surface energy and band edges", "of": {"face": "(1 1 0)", "termination": "In, with half a plane of S at 0.14 Å and Te at 1.45 Å beneath it as cut"}, "method": {"name": "r²SCAN+rVV10 on a slab, with HSE06 for the band edges that are marked so", "program": "dft", "known_error": "In our tests on ten faces, ionisation energies were on average 0.4 eV off in HSE06 and 0.8 in r²SCAN, and up to 1.1 and 1.7 too low (MgO), and seven faces' affinities 0.3 and 0.4 eV off on average, and up to 0.9 and 1.2; the surface energy is untested."}, "notes": ["The cut isn't flat, but goes round some atoms.", "The cut breaks 6.9 In–S (2.53 Å) bonds per nm², for the two new faces together.", "The slab is bare and stoichiometric. A learned potential (PET-OMat) chose its cut and starting positions, from which r²SCAN+rVV10 relaxed it, with its middle held. A reconstruction may have been missed.", "The values leave out spin–orbit coupling.", "The remaining notes are on the crystal's structure and ground state.", "The gap in r²SCAN+rVV10 is typically 20 to 30% too narrow, by our tests."], "caution": "Some of these results are doubtful; see the notes after them.", "structure": {"cell": {"a": 7.53, "c": 10.926}, "sites": [["In", "8b", 0, 0.2286, 0], ["Te", "4a", 0, 0, 0.5843], ["S", "8b", 0, 0.2555, 0.2255]], "relaxed_in": "r²SCAN+rVV10", "starting_structure": "a calculated one, made by putting other elements into a structure from the Materials Project or the Crystallography Open Database and relaxing it with the learned potential PET-OMat", "slab": {"atoms": 40, "thickness_A": 21.3, "surface_cell": {"a": 7.63, "b": 7.63, "gamma": 91.5}}}, "values": {"surface_energy_J_per_m2": 0.6, "ionisation_energy_eV": 5.8, "electron_affinity_eV": 3.79, "ionisation_energy_hse06_eV": 6.08, "electron_affinity_hse06_eV": 3.57, "gap_at_face_eV": 2.01, "tensile_surface_stress_averaged_over_directions_N_per_m": 0.0, "outer_atoms_move_out_from_slab_middle_A": {"In": -0.42}}, "ground_state": {"method": "r²SCAN+rVV10", "program": "dft", "energy_above_hull_meV_per_atom": 35, "magnetic_order": "none"}, "notes_on_the_results": {"notes": ["Relaxing forms new In–S bonds of 2.59 Å in place of severed ones.", "It moves S atoms by up to 1.1 Å, so the values are of a face that has rearranged, and may no longer end as it was cut."]}, "run_times": {"this_property": ["The learned potential PET-OMat, first guess at the structure, which DFT may not use (10 atoms): 7 s on 4 vCPUs (AMD EPYC).", "The learned potential PET-OMat, screening and relaxations of candidate slabs, 3 runs (at most 128 atoms): from 87 s (1 face) to 5.2 min (12 faces) on 16 vCPUs, summing to 8.1 min.", "r²SCAN+rVV10 single point, 21 runs: from 13 s (20 atoms, 30 k-points) to 7.9 min (80 atoms, 40 k-points, cell with vacuum) on 16 vCPUs, summing to 48 min.", "r²SCAN+rVV10 single point, 5 runs: from 9 s (10 atoms, 45 k-points) to 26 s (30 atoms, 4 k-points, cell with vacuum) on 4 vCPUs (AMD EPYC), summing to 78 s.", "r²SCAN+rVV10 relaxation in a fixed cell, 8 runs (cell with vacuum): from 43 s (30 atoms, 9 k-points, 7 steps) to 7.5 min (80 atoms, 15 k-points, 10 steps) on 16 vCPUs (AMD EPYC), summing to 26 min.", "r²SCAN+rVV10 single point with band energies, 2 runs (cell with vacuum): 59 s (40 atoms, 9 k-points, bands at 20 k-points) and 10 min (80 atoms, 40 k-points, bands at 17 k-points) on 16 vCPUs (AMD EPYC).", "r²SCAN+rVV10 single point with band energies (10 atoms, 3×3×3 k-mesh, bands at 1 k-point): 6 s on 4 vCPUs (AMD EPYC).", "HSE06 single point with band energies (10 atoms, 3×3×3 k-mesh, bands at 1 k-point): 22 s on 16 vCPUs (AMD EPYC).", "HSE06 single point, 2 runs (60 atoms, 6 k-points, cell with vacuum): 66 to 92 min each on 32 vCPUs (AMD EPYC).", "HSE06 single point (30 atoms, 4 k-points, cell with vacuum): 13 min on 16 vCPUs (Intel Xeon).", "Together these used 113 vCPU-hours.", "These runs were for 5 cuts of its faces together."]}}